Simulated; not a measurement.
{"formula": "La2Ti2O7", "space_group": "P2_1", "property": "the electronic and static permittivities, Born charges and optical vibrations at Γ", "method": {"name": "the dielectric response, starting from the crystal as relaxed in PBEsol", "program": "our DFT code", "run_in": "PBEsol", "as_run": ["Our DFT code calculated the response to a field and the vibrations at Γ by perturbation theory in PBEsol, for the relaxed crystal. The k-mesh may be coarse for the vibrations. It wasn't refined further, since a small error in their forces would change the static permittivity by under 4%."], "by_quantity": ["birefringence: PBEsol, of the electrons alone, at long wavelengths; in size", "refractive index: PBEsol, of the electrons alone, at long wavelengths"], "in_general": "Perturbation theory gives the electronic permittivity and, except in most magnets, the Born charges. Where it can't take the ground state's functional, another stands in. Harmonic vibrations give the ions' part. Against measurements, r²SCAN's electronic permittivity was typically 5% off (HSE06's 2%), at worst 31% high or 66% low, and the top frequency 3%. Across 120 crystals, r²SCAN's static permittivity was typically 4% off below 20, and 21% above. Our DFT code gives the electrons' response and force constants. A repeat uses VASP. Our own scripts take slopes where runs give only forces or Berry phases, impose symmetry and sum rules, find the modes, and apply Gonze and Lee's formulas."}, "caution": "Some of these results are doubtful; see the notes after them.", "values": {"electronic_permittivity": 5.73, "static_permittivity": 58.0, "refractive_index": 2.393, "birefringence": 0.125, "lowest_optical_vibration_at_Γ_in_cm⁻¹": 43, "highest_vibration_at_Γ_without_the_longitudinal_shift_in_cm⁻¹": 780, "highest_vibration_at_Γ_with_the_longitudinal_shift_in_cm⁻¹": 805}, "structure": {"cell": {"a": 7.738, "b": 5.515, "c": 13.015, "beta": 98.58}, "sites": [["La", "2a", 0.147, 0, 0.0796], ["La", "2a", 0.2269, 0.5878, 0.4033], ["La", "2a", 0.2795, 0.0945, 0.6156], ["La", "2a", 0.3504, 0.551, 0.8878], ["Ti", "2a", 0.0315, 0.5821, 0.6185], ["Ti", "2a", 0.0766, 0.0566, 0.8217], ["Ti", "2a", 0.4173, 0.5518, 0.1744], ["Ti", "2a", 0.4727, 0.0836, 0.3797], ["O", "2a", 0.0343, 0.325, 0.5172], ["O", "2a", 0.0286, 0.8939, 0.6855], ["O", "2a", 0.0853, 0.7938, 0.9082], ["O", "2a", 0.1069, 0.3816, 0.7263], ["O", "2a", 0.1235, 0.2768, 0.9301], ["O", "2a", 0.1742, 0.637, 0.1961], ["O", "2a", 0.2233, 0.0449, 0.3925], ["O", "2a", 0.2731, 0.6593, 0.5924], ["O", "2a", 0.3274, 0.0122, 0.8081], ["O", "2a", 0.3818, 0.2765, 0.1039], ["O", "2a", 0.4047, 0.7655, 0.0605], ["O", "2a", 0.4375, 0.3987, 0.3161], ["O", "2a", 0.475, 0.3245, 0.5192], ["O", "2a", 0.4935, 0.888, 0.2705]], "relaxed_in": "PBEsol", "starting_structure": "a measured one from the Crystallography Open Database"}, "notes_on_the_results": {"notes": ["Our DFT code calculated the response to a field and the vibrations at Γ by perturbation theory in PBEsol, for the relaxed crystal. The k-mesh may be coarse for the vibrations. It wasn't refined further, since a small error in their forces would change the static permittivity by under 4%.", "Electronic permittivity ε∞, with the ions held: 5.85 along b, and from 5.36 to 5.96 in the plane of a and c, with a mean of 5.73. Well below the gap and above the vibrations, the mean gives a refractive index of 2.393, and the birefringence is 0.125.", "Born charges in e, as means over directions, with their range over an element's sites: La +4.11 to +4.53, Ti +5.54 to +5.72, O −3.07 to −2.60.", "Static permittivity, with the ions free and the cell held: 50.7 along b, and from 38.5 to 84.8 in the plane of a and c, with a mean of 58.0. Of the 52.3 that the ions add to the mean, 8.34 comes from the vibration at 187 cm⁻¹ (kinetic energy 49% Ti, 41% O and 10% La) and 5.69 from that at 116 cm⁻¹ (49% Ti and 41% La). The lowest vibration that adds 0.1 or more is at 43 cm⁻¹ (73% La, 16% O and 11% Ti), and adds 3.45. The polar vibrations' mean frequency, weighted by what each adds and taken over inverse squares, is 93 cm⁻¹.", "Optical vibrations at Γ, without the longitudinal shift, run from 43 to 780 cm⁻¹, and number 129. The lowest one's kinetic energy is 73% La, 16% O and 11% Ti, and the highest one's 89% O and 11% Ti. With the field that a long polar wave brings, the highest frequency in any direction is 805 cm⁻¹, and that vibration's kinetic energy is 81% O and 19% Ti."]}, "run_times": {"this_calculation": ["Our DFT code, PBEsol DFPT Γ-point phonons, permittivity and Born charges with their ground state (44 atoms, 32 k-points, further k-points of its own for the field's response): 7.2 min on 16 vCPUs (Intel Xeon)."]}}